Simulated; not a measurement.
{"formula": "Sr3V2O8", "space_group": "R-3m", "property": "surface energy and band edges", "of": {"face": "(0 0 0 1)", "termination": "Sr, with 3 O at 0.60 Å beneath it as cut"}, "method": {"name": "r²SCAN on a slab, with HSE06 for the band edges that are marked so", "program": "dft", "known_error": "In our tests on ten faces, ionisation energies were on average 0.4 eV off in HSE06 and 0.8 in r²SCAN, and up to 1.1 and 1.7 too low (MgO), and seven faces' affinities 0.3 and 0.4 eV off on average, and up to 0.9 and 1.2; the surface energy is untested."}, "notes": ["The cut breaks 22.0 Sr–O (2.60 Å) bonds per nm², for the two new faces together.", "The slab is bare and stoichiometric. A learned potential (PET-OMat) chose its cut and starting positions, from which r²SCAN relaxed it, with its middle held. A reconstruction may have been missed.", "The remaining notes are on the crystal's structure and ground state.", "In our tests on thirteen oxides of pentavalent V, the gap in r²SCAN was from 13% narrower than the measured one to 30% wider, and more often wider."], "caution": "Some of these results are doubtful; see the notes after them.", "structure": {"cell": {"a": 5.609, "c": 20.119}, "sites": [["Sr", "3a", 0, 0, 0], ["Sr", "6c", 0, 0, 0.202], ["V", "6c", 0, 0, 0.4061], ["O", "6c", 0, 0, 0.3219], ["O", "18h", 0.1659, 0.8341, 0.5652]], "relaxed_in": "r²SCAN", "starting_structure": "a calculated one from the Open Quantum Materials Database", "slab": {"atoms": 39, "thickness_A": 20.1, "surface_cell": {"a": 5.61, "b": 5.61, "gamma": 120.0}}}, "values": {"surface_energy_J_per_m2": 0.73, "ionisation_energy_eV": 4.69, "electron_affinity_eV": 0.59, "ionisation_energy_hse06_eV": 5.37, "electron_affinity_hse06_eV": 0.09, "tensile_surface_stress_averaged_over_directions_N_per_m": 0.0, "outer_atoms_move_out_from_slab_middle_A": {"Sr": -0.19}}, "ground_state": {"method": "r²SCAN", "program": "dft", "energy_above_hull_meV_per_atom": 0, "magnetic_order": "none"}, "notes_on_the_results": {"notes": ["Relaxed in a learned potential, the crystal itself gains a little by distorting, which may have lowered this surface energy by up to 0.03 J/m².", "The surface stress isn't converged with thickness: a thinner slab gives 0.5 N/m.", "The remaining notes are on the crystal's structure and ground state.", "The crystal's relaxation began in space group C2 with 13 atoms in the primitive cell, and ended within 0.03 Å of the higher symmetry of space group R-3m."]}, "run_times": {"this_property": ["The learned potential PET-OMat, first guess at the structure, which DFT may not use (13 atoms): 8 s on 4 vCPUs (Intel Xeon).", "The learned potential PET-OMat, screening and relaxations of candidate slabs, 3 runs (at most 128 atoms): from 2.6 min (1 face) to 6.9 min (14 faces) on 16 vCPUs, summing to 12 min.", "r²SCAN relaxation in a fixed cell, 6 runs (cell with vacuum): from 28 s (26 atoms, 9 k-points, 8 steps) to 3.7 min (130 atoms, 6 k-points, 6 steps) on 16 vCPUs (Intel Xeon), summing to 9.6 min.", "r²SCAN single point, 7 runs: from 9 s (52 atoms, 6 k-points, cell with vacuum) to 59 s (78 atoms, 8 k-points, cell with vacuum) on 16 vCPUs, summing to 3.4 min.", "r²SCAN single point, 4 runs: from 16 s (13 atoms, 4×4×4 k-mesh) to 31 s (26 atoms, 16 k-points, cell with vacuum) on 4 vCPUs (Intel Xeon), summing to 88 s.", "r²SCAN single point with band energies, 3 runs (cell with vacuum): from 52 s (39 atoms, 16 k-points, bands at 24 k-points) to 2.0 min (130 atoms, 6 k-points, bands at 17 k-points) on 16 vCPUs, summing to 4.2 min.", "r²SCAN single point with band energies, 2 runs (13 atoms, bands at 1 k-point): 11 s (30 k-points) and 11 s (45 k-points) on 4 vCPUs (Intel Xeon).", "HSE06 single point with band energies (13 atoms, 30 k-points, bands at 4 k-points): 25 s on 16 vCPUs (Intel Xeon).", "HSE06 single point, 2 runs (cell with vacuum): 51 s (26 atoms, 9 k-points) and 1.8 min (52 atoms, 6 k-points) on 16 vCPUs (Intel Xeon).", "Together these used 8.8 vCPU-hours.", "These runs were for 3 cuts of its faces together."]}}